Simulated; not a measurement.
{"formula": "Th3NbN6", "space_group": "Cmc2_1", "property": "band gap", "method": {"name": "HSE06, without phonons or spin–orbit coupling", "program": "dft", "known_error": "In our tests HSE06 and r²SCAN disagreed on which magnets are half-metals, as on Co₂MnSi and Co₂FeSi, and we have no test of one spin's gap against measurement."}, "notes": ["HSE06 exaggerates a metal's splitting of the spins, and can make a half-metal of one that really has no such gap, or no moments.", "The calculation keeps the crystal's symmetry, so it could miss a gap that needs orbitals or charges to order, or atoms to pair."], "caution": "The crystal's structure or ground state is in some doubt; see the notes after the results.", "structure": {"cell": {"a": 9.457, "b": 11.886, "c": 5.766}, "sites": [["Th", "4a", 0, 0.1053, 0], ["Th", "8b", 0.1953, 0.3932, 0.0318], ["Nb", "4a", 0, 0.3063, 0.5677], ["N", "4a", 0, 0.2873, 0.2196], ["N", "4a", 0, 0.4524, 0.7092], ["N", "8b", 0.1527, 0.2379, 0.7366], ["N", "8b", 0.1587, 0.01, 0.2723]], "relaxed_in": "r²SCAN", "starting_structure": "a calculated one from the Alexandria database"}, "values": {"band_gap_eV": 0.0, "gap_of_one_spin_eV": 3.61, "sizes_of_the_largest_moments_within_atomic_spheres_μB": {"N": 0.34}}, "ground_state": {"method": "r²SCAN", "program": "dft", "energy_above_hull_meV_per_atom": 69, "band_gap_eV": 0.0, "band_gap_with_spin_orbit_eV": 0.0, "magnetic_order": "ferromagnetic"}, "notes_on_the_results": {"notes": ["It is a half-metal in HSE06: the majority spin has a gap of 3.61 eV, with the Fermi level about 0.2 eV above the gap's lower edge.", "In r²SCAN it isn't a half-metal.", "The remaining notes are on the crystal's structure and ground state.", "DFT often gives a metal weak moments that the real one lacks, so this one's may not be real."]}, "run_times": {"this_property": ["HSE06 single point with band energies (20 atoms, 54 k-points, bands at 14 k-points, spin-polarised): 4.9 min on 16 vCPUs (Intel Xeon).", "PBEsol+U single point (20 atoms, 8 k-points, spin-polarised): 10 s on 4 vCPUs (Intel Xeon).", "HSE06 single point (20 atoms, 54 k-points, spin-polarised): 1.7 min on 16 vCPUs (Intel Xeon).", "Together these used 1.8 vCPU-hours."]}}